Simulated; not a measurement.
{"formula": "Ti5CoGa4", "space_group": "P4/mmm", "property": "relaxed structure and formation energy", "method": {"name": "r²SCAN", "program": "dft", "known_error": "On magnetic metals in our tests, it missed measured formation enthalpies by 0.08 eV per atom and volumes by 2% on average. Its competing phases and elements may have used any of our builds. Put on one zero, their energies agreed within 0.13 meV per atom in nine of ten, but about one magnetic run in fifty ended in another state."}, "notes": ["A learned potential took the relaxation's first steps, and DFT finished it. No distortion of lower symmetry was looked for, except any that an order of spins or orbitals brings, so the crystal may be unstable against one.", "The hull is built from a list of measured and predicted phases of these elements, in the same method. Most of those were relaxed by a learned potential and then loosely by DFT, which in a few left the potential's cell as it was.", "In our tests the cohesive energies of 22 transition metals missed by 0.4 eV per atom on average, and a compound carries its elements' errors in proportion.", "The states at the Fermi level are averaged over about 0.1 eV.", "A label such as Ti1 counts that element's sites, in the structure's order.", "The formation energy is relative to ω-Ti (lower in r²SCAN than its usual form), ferromagnetic fcc Co (lower in r²SCAN than its usual form) and α-Ga.", "Our list of phases has no other structure of this formula, so none was compared.", "r²SCAN puts the magnetic metals Cr, Fe and Co too low in energy beside many of their compounds, so one that has been made can seem unstable, most of all where that element is among its competing phases. In our tests, the formation energies of CoSb, Co₂P, Zr₂Co, HfCo₂, FeGe, FeSi and Cr₃Si lay about 0.1 to 0.2 eV per atom above measured ones, but those of Pt's alloys with Cr or Fe (CrPt₃, FePt, FePt₃ and Fe₃Pt) lay about as far below.", "r²SCAN can give a metal moments that are too large, or that the real one lacks, and can choose the wrong order."], "caution": "Some of these results are doubtful; see the notes after them.", "values": {"formation_energy_eV_per_atom": -0.467, "energy_above_hull_meV_per_atom": 49, "cohesive_energy_eV_per_atom": 4.42, "band_gap_eV": 0.0, "states_at_fermi_level_per_eV_per_atom": 0.62, "unenhanced_sommerfeld_coefficient_mJ_per_K2_per_mol_of_atoms": 1.45, "density_g_per_cm3": 6.38, "volume_Å3_per_atom": 15.03, "magnetic_order": "antiferromagnetic", "kind_of_order_is_decided_in_this_method": false, "net_moment_μB_per_formula_unit": 0.0, "dimensions_of_bonding": 3, "is_polar": false, "nearest_neighbours_Å": {"Ti–Co": 2.56, "Ti–Ga": 2.78}, "neighbours": {"Ti1": "8 Ga at 2.80 Å and 4 Ti at 2.82 Å [cuboctahedron]", "Ti2": "8 Ga (4 at 2.78 and 4 at 2.80 Å) and 4 Ti at 2.82 Å [cuboctahedron]", "Ti3": "4 Co at 2.56 Å, 4 Ga at 2.81 Å and 5 Ti (4 at 2.82 and 1 at 3.22 Å)", "Co": "8 Ti at 2.56 Å and 4 Co at 2.82 Å [cuboctahedron]", "Ga1": "8 Ti at 2.80 Å and 4 Ga at 2.82 Å [cuboctahedron]", "Ga2": "8 Ti (4 at 2.78 and 4 at 2.81 Å) and 4 Ga at 2.82 Å [cuboctahedron]"}, "shortest_distances_of_other_pairs_Å": {"Co–Ga": 3.58}, "lowest_mixture_of_other_formulas": [{"formula": "Ti5Ga3", "space_group": "I4/mcm", "share_of_atoms": 0.4, "formation_energy_eV_per_atom": -0.507, "structure_is_from": "the Materials Project"}, {"formula": "TiGa", "space_group": "P4/mmm", "share_of_atoms": 0.4, "formation_energy_eV_per_atom": -0.527, "structure_is_from": "the Materials Project"}, {"formula": "Co2TiGa", "space_group": "Fm-3m", "share_of_atoms": 0.2, "formation_energy_eV_per_atom": -0.509, "structure_is_from": "the Materials Project"}], "energy_above_that_mixture_meV_per_atom": 49}, "structure": {"cell": {"a": 2.819, "c": 18.915}, "sites": [["Ti", "1a", 0, 0, 0], ["Ti", "2g", 0, 0, 0.2077], ["Ti", "2g", 0, 0, 0.415], ["Co", "1d", 0.5, 0.5, 0.5], ["Ga", "2h", 0.5, 0.5, 0.1038], ["Ga", "2h", 0.5, 0.5, 0.3105]], "relaxed_in": "r²SCAN", "before_relaxation": {"source": "a calculated one from the Alexandria database", "space_group": "P4/mmm", "cell": {"a": 2.806, "c": 19.292}, "sites": [["Ti", "1a", 0, 0, 0], ["Ti", "2g", 0, 0, 0.2062], ["Ti", "2g", 0, 0, 0.4148], ["Co", "1d", 0.5, 0.5, 0.5], ["Ga", "2h", 0.5, 0.5, 0.1034], ["Ga", "2h", 0.5, 0.5, 0.31]]}}, "notes_on_the_results": {"notes": ["The relaxed crystal is itself among the listed phases, one from Alexandria.", "The magnetic order is undecided, since the lowest states are too close to rank with confidence."]}, "run_times": {"relaxation_and_ground_state": ["The learned potential PET-OMat, first guess at the structure, which DFT may not use (10 atoms): 8 s on 4 vCPUs (Intel Xeon).", "r²SCAN single point, 5 runs (10 atoms): from 13 s (64 k-points, spin-polarised) to 28 s (512 k-points, spin-polarised, light settings) on 4 vCPUs (AMD EPYC), summing to 1.7 min.", "r²SCAN single point, 13 runs (spin-polarised): from 14 s (10 atoms, 676 k-points) to 3.0 min (40 atoms, 324 k-points) on 16 vCPUs (AMD EPYC), summing to 10 min.", "r²SCAN relaxation, 5 runs (spin-polarised): from 19 s (10 atoms, 242 k-points, 5 steps) to 5.4 min (40 atoms, 324 k-points, 4 steps) on 16 vCPUs (AMD EPYC), summing to 11 min.", "r²SCAN single point with band energies (20 atoms, 648 k-points, bands at 115 k-points, spin-polarised): 79 s on 16 vCPUs (AMD EPYC).", "Together these used 6.1 vCPU-hours."]}}